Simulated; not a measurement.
{"formula": "PbCdS2", "space_group": "R-3m", "property": "orbital make-up of the electronic states", "method": {"name": "r²SCAN, with Löwdin's projections of the states", "program": "our DFT code", "known_error": "In our tests on 61 crystals, our DFT code and VASP agreed within 0.05 eV on a centre and 1 point on a share nine times in ten, but another choice of orbitals often changes a share by 10 to 60% of itself, and typically moves a centre by 0.1 eV, or by 0.3 for an early metal's d and 0.7 for a metal's p."}, "notes": ["Our DFT code projects the states on free atoms' orbitals, made orthogonal by Löwdin's method, and our own script averages over energy, so counts and shares are approximate.", "A shell's centre is the mean energy of the middle 80% of its filled states, over all its element's atoms, and its marks are the means around their 10% and 90% points. Its count includes its share of the bonds, so a formally empty shell has one too.", "In our tests against measurement (in arXiv:1505.05245 and arXiv:2007.11150), r²SCAN put the d states of Zn and Cd 1.6 to 3.2 eV too high.", "Energies are from the valence-band top, and states are counted down to −17 eV. A shell may have gaps between its marks, so its centre is a mean and needn't be a level. Weight in a distant band can pull a mark far out, and the centre too.", "The shares of the highest filled and the lowest empty state are means over any states that are degenerate with them. Those within 0.3 eV can differ, since a flatter band nearby can outweigh that state.", "These states are calculated without spin–orbit coupling, which would split Pb 6p.", "The remaining notes are on the crystal's structure and ground state.", "With spin–orbit coupling a gap in r²SCAN is usually too narrow, so it needn't be nearer the real one than the gap without."], "caution": "Some of these results are doubtful; see the notes after them.", "structure": {"cell": {"a": 4.035, "c": 19.828}, "sites": [["Pb", "3a", 0, 0, 0], ["Cd", "3b", 0, 0, 0.5], ["S", "6c", 0, 0, 0.2412]], "relaxed_in": "r²SCAN", "starting_structure": "a calculated one from the Alexandria database"}, "values": {"filled_shells": {"Pb 6s": {"electrons_per_atom": 2.0, "centre_eV": -7.28, "lower_mark_eV": -10.0, "upper_mark_eV": -1.4}, "Pb 6p": {"electrons_per_atom": 1.5, "centre_eV": null, "lower_mark_eV": null, "upper_mark_eV": -1.8}, "Cd 4d": {"electrons_per_atom": 10.0, "centre_eV": -8.43, "lower_mark_eV": -8.7, "upper_mark_eV": -8.1}, "S 3p": {"electrons_per_atom": 4.9, "centre_eV": -2.69, "lower_mark_eV": -5.6, "upper_mark_eV": -1.1}}, "shares_within_0.3_eV_of_the_valence_band_top_percent": {"S 3p": 76, "Pb 6s": 18, "Pb 6p": 2, "Cd 4d": 1, "the rest": 3}, "shares_within_0.3_eV_of_the_conduction_band_bottom_percent": {"Pb 6p": 45, "S 3p": 6, "the rest": 49}, "shares_of_the_highest_filled_state_percent": {"S 3p": 78, "Pb 6s": 19, "Cd 4d": 1, "the rest": 2}, "shares_of_the_lowest_empty_state_percent": {"Pb 6p": 44, "S 3p": 2, "the rest": 54}}, "ground_state": {"method": "r²SCAN", "program": "our DFT code", "energy_above_hull_meV_per_atom": 56, "magnetic_order": "none"}, "notes_on_the_results": {"notes": ["Part of Pb 6p lies far down, among the s bands, which pull its lower mark down to −12.9 eV, and can pull its centre too, which comes out at −4.87 eV, so neither is given as a value.", "The rest of the states lies in shells that aren't named, such as most elements' outer s, or in no orbital, as between the atoms. At the conduction-band bottom it is so large that the named shells are a poor description. Most metals' empty p shells aren't projected on, so their neighbours' counts and shares take in part of that weight.", "The remaining notes are on the crystal's structure and ground state.", "Spin–orbit coupling narrows the gap in r²SCAN little, if at all. In our tests on such compounds of Pb, Bi or Po, that gap was typically 20 to 30% narrower than HSE06's, which may itself be too wide."]}, "run_times": {"this_property": ["Our DFT code, r²SCAN single point with density of states (4 atoms, 7×7×7 k-mesh, 16×16×16 k-mesh for the density of states): 18 s on 4 vCPUs (Intel Xeon)."]}}